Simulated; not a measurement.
{"formula": "Mg3Ga2Al", "space_group": "Ibam", "property": "Bader charges", "method": {"name": "r²SCAN, with Bader's analysis of the density", "program": "our DFT code", "known_error": "In our tests on over 100 crystals, our DFT code's and VASP's mean charges of an element differed by 0.01 e in the median, and by about 0.3 e at most, in perchlorates, where our DFT code's match a calculation with all the electrons."}, "notes": ["A Bader charge is not an oxidation state: in a salt it's usually smaller, and in an alloy it also counts how the atoms share the space.", "Our own script averages the atoms' charges, and gives any maximum of the density on a bond between two like atoms of a non-metal or metalloid to those atoms.", "Electrons between the atoms, as in an electride, count as an atom's unless the density has a maximum there."], "values": {"mean_charges_e": {"Mg": 1.49, "Ga": -2.46, "Al": 0.43}, "mean_basin_volumes_Å3": {"Mg": 7.5, "Ga": 39.2, "Al": 16.8}}, "structure": {"cell": {"a": 5.768, "b": 13.991, "c": 5.833}, "sites": [["Mg", "4a", 0, 0, 0.25], ["Mg", "8j", 0.2445, 0.1765, 0], ["Ga", "8j", 0.2355, 0.372, 0], ["Al", "4b", 0.5, 0, 0.25]], "relaxed_in": "r²SCAN", "starting_structure": "a calculated one from the Alexandria database"}, "ground_state": {"method": "r²SCAN", "program": "our DFT code", "energy_above_hull_meV_per_atom": 25, "magnetic_order": "none"}, "run_times": {"this_property": ["Our DFT code, r²SCAN single point with Bader charges (12 atoms, 432 k-points): 12 s on 16 vCPUs (AMD EPYC)."]}}